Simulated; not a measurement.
{"formula": "Au2SnBi", "space_group": "Pm", "property": "Mössbauer parameters", "of": {"nucleus": "197Au"}, "method": {"name": "r²SCAN", "program": "dft", "known_error": "Those of linear gold(I) were 11 to 38% too small, and those of square-planar gold(III) up to 1.9 mm/s off, most of all where the measured one is near zero."}, "notes": ["Spin–orbit coupling is left out, which can move the gradients at and beside Au, Sn and Bi. In our tests it moved some heavy elements' by next to nothing, and Bi's in Bi₂Se₃ by over half.", "The line was fitted to shifts from −1.47 to +2.45 mm/s, so one outside that range may be further off."], "values": {"sites": {"Au1": {"isomer_shift_mm_per_s": null, "quadrupole_splitting_mm_per_s": -0.32, "Vzz_1e21_V_per_m2": -2.79, "asymmetry": 0.73, "Vzz_axis": "along c"}, "Au2": {"isomer_shift_mm_per_s": null, "quadrupole_splitting_mm_per_s": -0.62, "Vzz_1e21_V_per_m2": -5.62, "asymmetry": 0.51, "Vzz_axis": "towards a neighbouring Bi"}}}, "structure": {"cell": {"a": 4.227, "b": 4.009, "c": 5.742, "beta": 105.98}, "sites": [["Au", "1a", 0, 0, 0], ["Au", "1b", 0.3028, 0.5, 0.3813], ["Sn", "1a", 0.8305, 0, 0.4778], ["Bi", "1b", 0.4702, 0.5, 0.9013]], "relaxed_in": "r²SCAN", "starting_structure": "a calculated one, made by putting other elements into a structure from the Materials Project or the Crystallography Open Database and relaxing it with the learned potential PET-OMat"}, "ground_state": {"method": "r²SCAN", "program": "dft", "energy_above_hull_meV_per_atom": 44, "magnetic_order": "none"}, "notes_on_the_results": {"notes": ["The parameters are for atoms at rest. Velocities are for the γ ray of 77.3 keV. The splitting has the sign of eQVzz, for the ground level's tabulated quadrupole moment Q of +547 mb (Stone, IAEA, INDC(NDS)-0833, 2021). A site's number counts its element's sites in the structure's order.", "At Au1 the isomer shift comes out as +2.85 mm/s.", "At Au2 the isomer shift comes out as +3.14 mm/s.", "By Löwdin's projections in the DFT code, Au1's d orbitals hold 9.66 electrons, and dxy + dx²−y² − (dxz + dyz)/2 − dz² is +0.02, with z along the axis of Vzz; Au2's d orbitals hold 9.66 electrons, and dxy + dx²−y² − (dxz + dyz)/2 − dz² is +0.01, with z along the axis of Vzz. These counts move charge from anions to cations, so they compare only between sites with like neighbours, and to about 0.03 electron. A positive imbalance makes Vzz more positive, but uneven p orbitals, which aren't counted, often outweigh it.", "The isomer shift is against a source in Pt, from the density at the nucleus by a straight line that is fitted to the measured shifts of 12 sites. It misses those by nearly a fifth of their range, so the shift isn't given as a value.", "The remaining notes are on the crystal's structure and ground state.", "The crystal's relaxation began in space group Cm with 8 atoms in the primitive cell, and ended within 0.03 Å of the higher symmetry of space group Pm.", "Another structure of this formula, one from Alexandria in space group Pmmn, lies 44 meV per atom below the crystal."]}, "run_times": {"this_property": ["r²SCAN single point with electric field gradients (4 atoms, 10,640 k-points): 63 s on 16 vCPUs (Intel Xeon).", "r²SCAN single point with electric field gradients on a coarser k-mesh as a check (4 atoms, 4,200 k-points): 2.0 min on 4 vCPUs (Intel Xeon).", "r²SCAN single point (4 atoms, 2,244 k-points): 23 s on 16 vCPUs (AMD EPYC).", "Together these used 31 vCPU-minutes."]}}